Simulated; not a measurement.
{"formula": "RaIr4S8", "space_group": "C2/m", "property": "relaxed structure and formation energy", "method": {"name": "r²SCAN", "program": "dft", "known_error": "On compounds other than oxides and halides in our tests, it missed measured formation enthalpies by 0.06 eV per atom and volumes by 1.6% on average."}, "notes": ["A learned potential took the relaxation's first steps, and DFT finished it. No distortion of lower symmetry was looked for, except any that an order of spins or orbitals brings, so the crystal may be unstable against one.", "The values with spin–orbit coupling rest on a further run, with no atom moved. All the others leave it out.", "The hull is built from a list of measured and predicted phases of these elements, in the same method. Most of those were relaxed by a learned potential and then loosely by DFT, which in a few left the potential's cell as it was.", "In our tests the cohesive energies of 22 transition metals missed by 0.4 eV per atom on average, and a compound carries its elements' errors in proportion.", "A label such as Ir1 counts that element's sites, in the structure's order.", "The formation energy is relative to bcc Ra, fcc Ir and orthorhombic S₈.", "Our list of phases has no other structure of this formula, so none was compared.", "Nearly all the compounds of Ra from which the hull is built are copies of like elements' compounds, so a missing competing phase is likelier than usual.", "Radium has no stable isotope, so this crystal is radioactive."], "structure": {"cell": {"a": 15.448, "b": 3.649, "c": 11.074, "beta": 128.69}, "sites": [["Ra", "2a", 0, 0, 0], ["Ir", "4i", 0.133, 0, 0.4675], ["Ir", "4i", 0.3359, 0, 0.1825], ["S", "4i", 0.0476, 0, 0.758], ["S", "4i", 0.2937, 0, 0.9308], ["S", "4i", 0.3342, 0, 0.6473], ["S", "4i", 0.3936, 0, 0.4278]], "relaxed_in": "r²SCAN", "before_relaxation": {"source": "a guess, made by putting other elements into another crystal's structure, with its cell estimated from like compounds, by learned potentials and a fit to DFT's volumes", "space_group": "C2/m", "cell": {"a": 15.487, "b": 3.672, "c": 11.018, "beta": 128.02}, "sites": [["Ra", "2a", 0, 0, 0], ["Ir", "4i", 0.1329, 0, 0.4657], ["Ir", "4i", 0.3365, 0, 0.1828], ["S", "4i", 0.0474, 0, 0.7534], ["S", "4i", 0.2916, 0, 0.9297], ["S", "4i", 0.3311, 0, 0.6446], ["S", "4i", 0.3922, 0, 0.4275]]}}, "values": {"formation_energy_eV_per_atom": -0.825, "energy_above_hull_meV_per_atom": 0, "cohesive_energy_eV_per_atom": 4.95, "band_gap_eV": 0.97, "gap_is_direct": false, "least_direct_gap_eV": 1.07, "density_g_per_cm3": 8.53, "volume_Å3_per_atom": 18.74, "magnetic_order": "none", "formation_energy_with_spin_orbit_eV_per_atom": -0.823, "band_gap_with_spin_orbit_eV": 0.91, "least_direct_gap_with_spin_orbit_eV": 1.01, "dimensions_of_bonding": 3, "is_polar": false, "nearest_neighbours_Å": {"Ir–S": 2.27, "Ra–S": 3.19}, "neighbours": {"Ra": "10 S (2 at 3.19, 4 at 3.32 and 4 at 3.55 Å)", "Ir1 and Ir2": "6 S at 2.27 to 2.45 Å [IrS₆ octahedron, angles 78 to 103°]", "S1": "3 Ir (1 at 2.30 and 2 at 2.35 Å) and 1 Ra at 3.19 Å", "S2": "3 Ir (2 at 2.40 and 1 at 2.43 Å) and 2 Ra at 3.32 Å", "S3": "3 Ir (1 at 2.43 and 2 at 2.45 Å) and 2 Ra at 3.55 Å", "S4": "3 Ir (1 at 2.27 and 2 at 2.33 Å) and 1 S at 2.61 Å"}, "shortest_distances_of_other_pairs_Å": {"Ir–Ir": 3.65, "Ra–Ra": 3.65}, "lowest_mixture_of_other_formulas": [{"formula": "IrS2", "space_group": "Pnma", "share_of_atoms": 0.462, "formation_energy_eV_per_atom": -0.52, "structure_is_from": "the Materials Project"}, {"formula": "Ir2S3", "space_group": "Pbcn", "share_of_atoms": 0.385, "formation_energy_eV_per_atom": -0.505, "structure_is_from": "the Materials Project"}, {"formula": "RaS", "space_group": "Fm-3m", "share_of_atoms": 0.154, "formation_energy_eV_per_atom": -2.269, "structure_is_by_analogy": true}], "energy_above_that_mixture_meV_per_atom": -41}, "notes_on_the_results": {"notes": ["Through its 10 S, Ra shares faces with 2 Ra and 2 Ir, edges with 6 Ir, and corners with 12 Ir. Through its 6 S, Ir1 shares a face with 1 Ra, edges with 4 Ir, and corners with 4 Ra and 4 Ir (Ir–S–Ir 120 to 122°). Through its 6 S, Ir2 shares edges with 3 Ra and 4 Ir, and corners with 2 Ra and 4 Ir (Ir–S–Ir 120 to 122°).", "The relaxed crystal is itself among the listed phases, one built by analogy with a form of BaIr₄S₈.", "No moments survive from a start with parallel spins.", "The band gap is indirect, from the zone-boundary point k = (0, 0, 0.5) to Γ. The least direct gap lies at the zone-boundary point k = (0, 0, 0.5). Here k is in the reciprocal axes of the conventional cell.", "At its size, the gap in r²SCAN is typically 20 to 40% too narrow, by our tests, and can be under half the real one."]}, "run_times": {"relaxation_and_ground_state": ["The learned potential PET-MAD, first guess at the structure, which DFT may not use (13 atoms): 10 s on 4 vCPUs (AMD EPYC).", "r²SCAN single point, 3 runs (13 atoms): from 10 s (36 k-points) to 36 s (40 k-points, spin-polarised) on 4 vCPUs (Intel Xeon), summing to 78 s.", "r²SCAN relaxation (13 atoms, 81 k-points, 6 steps): 29 s on 16 vCPUs (Intel Xeon).", "r²SCAN single point with band energies (13 atoms, 48 k-points, bands at 90 k-points): 14 s on 16 vCPUs (Intel Xeon).", "r²SCAN single point with band energies (13 atoms, 48 k-points, bands at 36 k-points): 18 s on 4 vCPUs (Intel Xeon).", "r²SCAN+SOC single point with band energies (13 atoms, 36 k-points, bands at 12 k-points): 36 s on 16 vCPUs (Intel Xeon).", "Together these used 28 vCPU-minutes."]}}